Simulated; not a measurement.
{"material": "amorphous SiO₂/largely crystalline HfO₂ with an oxide layer of 75% Sr and 25% Eu", "family": "dipole layers between amorphous silica and largely crystalline hafnia", "design": {"dopant": "Eu", "codopant": "Sr", "share": 75}, "added_cations_1e14_per_cm2": {"Eu": 1.81, "Sr": 5.44}, "method": "Learned potentials made this structure. NEP89 quenched the two films, and PET-MAD relaxed them, and then, with every mass set to 25 u, melted the middle of the stack at 5000 K, held it at 3200 K for 4.5 ps, cooled it to 1400 K in 9 ps and then to 100 K, and relaxed it. r²SCAN in VASP at 420 eV (PAW, Γ point, dipole correction) then relaxed it for up to 12 steps, towards 0.12 eV/Å. Atoms tagged 0 stayed where the potentials put them, and those tagged 2 moved as one body. A threshold shift is the vacuum step of a blank, which is the same stack with a layer of HfO₂, less this stack's. The learned potential is poor for open 4f shells, so it melted Y in place of Eu, and only the DFT relaxation tells the two apart. There Eu is trivalent, with its 4f electrons held in the core, so their levels are left out of the gap. Our DFT code has no PAW file of Eu, Gd or Yb with 4f in the core, so VASP calculated these cells. The undoped ones are our DFT code's.", "check_against_measurements": "This method missed its check: for six elements, differences between mean shifts were 0.32 V off, where 0.25 was allowed and predicting no change gives 0.44. That supports a large change's direction, and not its size. The other quantities are unchecked. No measured shift was compared for Eu. Measured with Sr alone, in other stacks: the most negative of five caps of unknown dose (Kirsch et al., Applied Physics Letters, 2008), whose shifts were 0.25 to 0.6 V in size (Sivasubramani et al., VLSI Symposium 2007).", "limits": "There is no silicon channel, gate metal or fixed charge, and the layer was put at the interface by hand. The potentials have no explicit long-range electrostatics. PET-MAD's energies favour large dipoles more than r²SCAN's do, so it probably exaggerates differences between layers. The slab's free faces can set its gap. The melt's height is fixed by an assumed volume for each oxide, which the added thickness mostly repeats.", "note": "This is one small glass. Its step scatters from glass to glass by 0.6 to 1.2 V, depending on the layer, so only the mean of many is a prediction. A state's shares are of its weight inside VASP's PAW spheres, and another division would give other shares.", "zero_of_the_shifts": "The blank only adds HfO₂ to HfO₂, which should shift nothing, yet its vacuum step lies 0.26 ± 0.05 V from that of the stack with no layer, for an unknown cause. So the zero of these shifts is unsure by about that much, and those from the blank were mostly more negative than the measured ones.", "threshold_shift_of_all_cells_V": {"mean": -1.008, "standard_error": 0.083, "cells": 128, "mean_from_the_stack_with_no_layer": -0.743}, "r2SCAN": {"vacuum_step_hafnia_less_silica_eV": -2.181, "slab_gap_eV": 3.02, "highest_filled_state_shares": {"O": 0.97, "Si": 0.01, "Hf": 0.0, "Sr": 0.01, "Eu": 0.0}, "lowest_empty_state_shares": {"O": 0.18, "Si": 0.01, "Hf": 0.79, "Sr": 0.01, "Eu": 0.01}, "threshold_shift_V": 0.793, "largest_force_left_eV_per_angstrom": 0.167, "dopants": {"Eu": {"effective_coordination_number": 5.71, "oxygen_bond_angstrom": 2.291, "share_of_its_oxygens_on_Si": 0.08, "share_of_its_oxygens_on_Hf": 1.0}, "Sr": {"effective_coordination_number": 5.09, "oxygen_bond_angstrom": 2.525, "share_of_its_oxygens_on_Si": 0.67, "share_of_its_oxygens_on_Hf": 0.5}}, "Si_O_Si_bridges": 39, "oxygens_on_one_Si": 18, "O_O_bonds": 0}, "structure_from_the_learned_potentials": {"cell_angstrom": [10.5, 10.5, 29.0], "elements": "O O O Si O O Si Si O O O O O O Si O O Si Si O O O Si O O Si Si Si Si O O O Si Si O O O O O O O O O Si O Si O O O O O O Si Si Si O Si O Si O Si O O Si O Si Si O O O O O O O Hf O O O Hf O O O Hf O O O O Hf Hf Hf O Hf Hf Hf O Hf Hf O Hf O Hf Hf O O O Hf Hf O O O O O Hf O O O Hf O O O Hf Hf O Hf O Hf Hf O O O O O O O O O Hf O O O O O O O O Sr O O Sr Sr Eu O O O O O Sr Eu Sr Sr O", "tags": "00101011101100111000011000001111010101111000110011001100011111110000110021212221121112122211212111211121221221111212221222212111111222112222121211111111111111111", "positions_angstrom": [[1.993, 1.491, 8.795], [4.124, 2.274, 7.398], [2.106, 8.616, 12.197], [9.264, 4.665, 5.874], [8.52, 8.884, 9.972], [5.684, 2.677, 5.367], [4.809, 9.967, 9.449], [3.919, 3.851, 11.226], [8.165, 0.935, 10.159], [8.797, 4.752, 7.429], [6.97, 8.538, 12.153], [1.064, 5.814, 9.63], [2.145, 7.383, 7.858], [10.11, 0.345, 8.551], [5.881, 5.67, 9.834], [8.524, 5.066, 15.363], [3.533, 3.356, 9.72], [0.971, 0.713, 7.788], [4.201, 2.12, 5.793], [4.209, 0.537, 5.43], [8.827, 8.846, 5.884], [4.385, 2.52, 12.11], [8.692, 10.267, 9.145], [0.707, 1.694, 6.505], [6.186, 9.282, 5.863], [2.077, 8.446, 6.626], [9.853, 7.606, 6.194], [4.667, 9.713, 6.251], [5.114, 1.076, 11.844], [4.203, 10.4, 12.526], [7.125, 6.612, 10.343], [6.558, 4.505, 8.95], [0.854, 7.152, 8.823], [8.708, 2.293, 10.811], [7.365, 2.613, 7.498], [5.203, 4.866, 11.143], [4.688, 10.034, 7.84], [3.352, 9.684, 10.205], [10.43, 7.004, 12.251], [0.768, 8.333, 10.033], [1.861, 0.725, 12.195], [10.065, 7.369, 7.82], [2.804, 2.816, 5.22], [7.881, 3.848, 8.415], [5.309, 0.834, 10.264], [7.383, 2.24, 13.362], [1.689, 9.894, 7.23], [1.978, 3.761, 7.496], [10.076, 2.149, 11.625], [4.726, 6.428, 9.106], [3.549, 8.567, 5.95], [7.71, 10.076, 7.887], [2.812, 10.021, 11.744], [4.19, 5.549, 16.139], [2.926, 2.761, 8.365], [8.186, 3.61, 5.201], [1.425, 3.113, 6.111], [5.868, 8.84, 9.789], [9.62, 5.99, 16.113], [7.684, 2.931, 11.933], [7.13, 8.229, 10.628], [7.542, 9.295, 15.598], [6.276, 1.092, 12.986], [0.483, 8.381, 11.674], [9.304, 6.249, 5.457], [7.235, 2.443, 5.875], [7.643, 9.903, 6.276], [7.726, 0.898, 5.585], [8.866, 3.426, 9.659], [2.708, 4.629, 11.887], [0.268, 4.088, 5.541], [0.856, 7.983, 5.642], [8.351, 4.774, 23.746], [1.908, 1.093, 19.436], [1.807, 3.021, 23.37], [6.746, 3.178, 14.509], [8.349, 1.275, 23.742], [0.336, 10.023, 21.985], [9.722, 8.272, 22.272], [4.362, 1.309, 20.137], [4.74, 10.299, 18.025], [0.334, 3.024, 21.983], [1.673, 3.429, 15.667], [6.275, 6.444, 18.825], [9.392, 4.677, 20.018], [3.058, 10.029, 21.787], [2.118, 9.482, 17.908], [1.808, 10.022, 23.373], [1.808, 6.521, 23.366], [7.058, 6.522, 23.374], [2.47, 1.646, 15.897], [2.78, 2.85, 19.604], [4.474, 8.274, 22.269], [3.265, 10.027, 19.449], [3.102, 8.274, 23.739], [8.675, 10.058, 19.603], [5.667, 1.474, 18.456], [3.779, 8.127, 19.979], [7.055, 3.022, 23.371], [1.391, 3.141, 17.796], [8.503, 2.828, 19.611], [7.472, 3.696, 16.395], [0.659, 1.273, 23.799], [7.398, 8.838, 18.858], [3.102, 4.772, 23.737], [9.722, 1.272, 22.271], [0.266, 4.781, 18.427], [5.911, 8.276, 23.799], [5.584, 3.021, 21.981], [10.47, 0.242, 15.264], [9.718, 1.382, 20.156], [1.668, 4.55, 19.927], [0.184, 1.046, 13.258], [3.06, 6.524, 21.783], [3.401, 4.388, 15.321], [5.586, 6.524, 21.984], [4.469, 1.272, 22.271], [0.661, 4.775, 23.796], [9.665, 8.412, 20.189], [8.31, 10.023, 21.788], [7.057, 10.022, 23.371], [9.72, 4.773, 22.272], [8.352, 8.272, 23.744], [5.333, 4.82, 18.594], [0.661, 8.27, 23.797], [2.76, 6.351, 19.691], [8.522, 0.347, 15.948], [8.614, 1.424, 14.034], [1.183, 6.628, 18.566], [9.14, 6.039, 17.685], [6.816, 3.503, 18.524], [8.308, 6.522, 21.788], [0.336, 6.522, 21.977], [5.91, 4.772, 23.796], [7.22, 1.178, 19.634], [0.724, 2.876, 14.07], [4.473, 4.772, 22.267], [5.908, 1.272, 23.797], [3.055, 3.018, 21.784], [3.101, 1.274, 23.747], [4.25, 2.936, 18.166], [8.306, 3.026, 21.787], [4.178, 4.791, 20.19], [5.588, 10.024, 21.978], [0.546, 5.123, 16.291], [5.881, 8.314, 17.12], [4.126, 7.043, 15.646], [6.878, 1.633, 16.636], [8.608, 8.074, 13.65], [0.348, 4.669, 11.559], [1.029, 0.753, 17.367], [10.202, 9.643, 12.378], [10.016, 7.387, 15.514], [9.386, 0.137, 17.759], [9.149, 3.251, 17.641], [3.624, 5.703, 17.746], [3.15, 6.807, 10.67], [8.251, 6.876, 19.522], [4.553, 1.893, 14.793], [1.746, 7.723, 16.338], [5.704, 4.896, 16.475]]}, "structure_after_r2SCAN": {"cell_angstrom": [10.5, 10.5, 29.0], "elements": "O O O Si O O Si Si O O O O O O Si O O Si Si O O O Si O O Si Si Si Si O O O Si Si O O O O O O O O O Si O Si O O O O O O Si Si Si O Si O Si O Si O O Si O Si Si O O O O O O O Hf O O O Hf O O O Hf O O O O Hf Hf Hf O Hf Hf Hf O Hf Hf O Hf O Hf Hf O O O Hf Hf O O O O O Hf O O O Hf O O O Hf Hf O Hf O Hf Hf O O O O O O O O O Hf O O O O O O O O Sr O O Sr Sr Eu O O O O O Sr Eu Sr Sr O", "tags": "00101011101100111000011000001111010101111000110011001100011111110000110021212221121112122211212111211121221221111212221222212111111222112222121211111111111111111", "positions_angstrom": [[1.993, 1.491, 8.795], [4.124, 2.274, 7.398], [2.216, 8.528, 12.266], [9.264, 4.665, 5.874], [8.632, 8.82, 9.932], [5.684, 2.677, 5.367], [4.904, 9.881, 9.412], [3.936, 3.806, 11.261], [8.155, 0.869, 10.136], [8.797, 4.752, 7.429], [7.027, 8.752, 12.091], [1.042, 5.792, 9.605], [2.145, 7.383, 7.858], [10.11, 0.345, 8.551], [5.949, 5.684, 9.94], [9.071, 5.022, 14.733], [3.519, 3.398, 9.728], [0.971, 0.713, 7.788], [4.201, 2.12, 5.793], [4.209, 0.537, 5.43], [8.827, 8.846, 5.884], [4.47, 2.468, 12.071], [8.717, 10.22, 9.12], [0.707, 1.694, 6.505], [6.186, 9.282, 5.863], [2.077, 8.446, 6.626], [9.853, 7.606, 6.194], [4.667, 9.713, 6.251], [5.185, 1.028, 11.802], [4.34, 10.322, 12.533], [7.177, 6.613, 10.538], [6.644, 4.477, 9.132], [0.854, 7.152, 8.823], [8.863, 2.217, 10.625], [7.365, 2.613, 7.498], [5.169, 4.894, 11.198], [4.688, 10.034, 7.84], [3.529, 9.427, 10.218], [10.541, 6.923, 12.18], [0.886, 8.321, 10.034], [2.04, 0.631, 11.902], [10.065, 7.369, 7.82], [2.804, 2.816, 5.22], [7.881, 3.848, 8.415], [5.305, 0.77, 10.22], [7.611, 2.21, 13.133], [1.689, 9.894, 7.23], [1.978, 3.761, 7.496], [10.27, 2.017, 11.333], [4.865, 6.46, 9.128], [3.549, 8.567, 5.95], [7.71, 10.076, 7.887], [2.986, 9.872, 11.707], [4.726, 5.573, 15.615], [2.926, 2.761, 8.365], [8.186, 3.61, 5.201], [1.425, 3.113, 6.111], [6.049, 8.819, 9.64], [10.131, 5.951, 15.551], [7.93, 2.965, 11.758], [7.217, 8.265, 10.611], [7.813, 9.181, 15.269], [6.446, 1.113, 12.83], [0.586, 8.327, 11.664], [9.304, 6.249, 5.457], [7.235, 2.443, 5.875], [7.643, 9.903, 6.276], [7.726, 0.898, 5.585], [9.005, 3.339, 9.487], [2.724, 4.527, 12.006], [0.268, 4.088, 5.541], [0.856, 7.983, 5.642], [8.941, 4.781, 23.172], [2.495, 1.209, 18.939], [2.397, 3.028, 22.796], [7.073, 3.206, 14.273], [8.939, 1.282, 23.168], [0.926, 10.029, 21.41], [10.312, 8.278, 21.697], [4.936, 1.33, 19.6], [5.227, 10.427, 17.422], [0.924, 3.03, 21.409], [2.157, 3.482, 15.015], [6.772, 6.451, 18.46], [10.025, 4.647, 19.467], [3.649, 10.036, 21.213], [2.583, 9.599, 17.358], [2.398, 10.029, 22.798], [2.398, 6.528, 22.792], [7.649, 6.529, 22.8], [2.778, 1.663, 15.306], [3.391, 2.937, 19.042], [5.064, 8.281, 21.694], [3.761, 10.094, 18.85], [3.692, 8.281, 23.164], [9.147, 10.048, 19.108], [6.268, 1.492, 18.02], [4.302, 8.179, 19.338], [7.645, 3.028, 22.796], [2.044, 3.262, 17.21], [9.121, 2.821, 19.066], [8.085, 3.726, 15.944], [1.249, 1.28, 23.224], [7.814, 8.858, 18.444], [3.692, 4.778, 23.162], [10.312, 1.279, 21.697], [0.877, 4.799, 17.854], [6.501, 8.283, 23.224], [6.174, 3.028, 21.406], [10.834, 0.185, 14.893], [10.317, 1.352, 19.581], [2.244, 4.596, 19.373], [0.411, 1.001, 12.967], [3.65, 6.531, 21.208], [3.992, 4.323, 14.905], [6.176, 6.531, 21.41], [5.059, 1.278, 21.696], [1.251, 4.782, 23.222], [10.234, 8.443, 19.628], [8.9, 10.029, 21.213], [7.647, 10.029, 22.796], [10.31, 4.78, 21.697], [8.942, 8.279, 23.17], [5.917, 4.837, 18.046], [1.251, 8.276, 23.223], [3.317, 6.382, 19.09], [8.881, 0.2, 15.524], [8.859, 1.38, 13.75], [1.719, 6.648, 17.979], [9.566, 5.782, 17.093], [7.444, 3.556, 18.028], [8.898, 6.529, 21.214], [0.926, 6.528, 21.402], [6.5, 4.779, 23.221], [7.798, 1.227, 19.206], [0.875, 2.882, 13.707], [5.063, 4.779, 21.692], [6.498, 1.278, 23.223], [3.645, 3.025, 21.209], [3.691, 1.281, 23.172], [4.884, 2.935, 17.589], [8.896, 3.033, 21.212], [4.732, 4.766, 19.623], [6.178, 10.03, 21.404], [1.096, 5.18, 15.697], [6.184, 8.252, 16.785], [4.552, 7.05, 15.08], [7.435, 1.608, 16.254], [8.53, 7.675, 13.428], [0.357, 4.56, 11.515], [1.352, 0.931, 16.943], [10.298, 9.584, 12.309], [10.355, 7.448, 15.133], [9.781, 0.054, 17.285], [9.798, 3.096, 17.102], [4.213, 5.747, 17.251], [3.15, 6.699, 10.596], [8.836, 6.852, 18.948], [5.036, 1.729, 14.889], [2.151, 7.993, 15.55], [6.304, 5.057, 15.997]]}, "run_times": ["melt and quench of 2 cells with the learned potential PET-MAD, 64 runs (161 atoms): 1,931 to 5,747 s each on 4 vCPUs (AMD EPYC, Intel Xeon).", "r²SCAN relaxation in VASP, 128 runs (161 atoms): 1,063 to 5,224 s each on 16 vCPUs (AMD EPYC, Intel Xeon).", "HSE06 single point in VASP, 4 runs (161 atoms): 1,303 to 2,457 s each on 16 vCPUs (AMD EPYC, Intel Xeon)."]}